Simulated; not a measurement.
{"material": "amorphous Sc₁O₀.₉₁N₀.₃₉ on SiGe", "family": "amorphous insulators on silicon, germanium and other cubic channels", "design": {"channel": "SiGe", "host": "Sc", "guest": null, "share": 0.4, "nitrogen": 0.3}, "what": "one periodic stack of amorphous Sc₁O₀.₉₁N₀.₃₉ and SiGe(001), with two interfaces", "formula": "Sc56Ge44N26O61Si44", "method": "A stack is periodic, with two abrupt interfaces on SiGe(001), and has no native oxide, interlayer, hydrogen or fixed charge. The insulator has just enough extra anions to take the electrons of the faces' cut bonds. The channel is an unstrained, ordered cell of eight atoms, and not a random alloy. The insulator was melted and quenched between the faces by the learned potential PET-MAD, with every mass set to 25 u, under restraints that keep the channel whole, its back bonds free of anions, the anions apart and the film unpolarised. Then r²SCAN relaxed it for up to about eight steps at one k-point, with the channel's inner planes held, and lined up the two sides by the potentials at their atoms. The insulator's edges are medians over 6 cells of the glass alone, which PET-MAD quenched and r²SCAN relaxed. They are from PBE0 with 1/ε∞ of exact exchange, in one snapshot of PET-MAD's zero-point and 300 K vibrations. The channel's edges are HSE06's at r²SCAN's lattice, with the valence edge raised as spin–orbit coupling raises r²SCAN's. The code is our DFT code, but for the channel's lattice and spin–orbit shift and the glass's ε∞, which are VASP's.", "check_against_measurements": {"summary": "This method failed its check, against internal photoemission from one group on 12 channels and photoemission from seven groups on silicon. Between channels, a change in the insulator's conduction edge over the channel's valence edge was 0.68 eV off (root mean square), where 0.5 was allowed and predicting no change gives 0.70. A change of insulator was 0.69 eV off for electrons, against 0.64, and 0.87 for holes, against 0.92. Without silica, both were about twice as far off as predicting no change. Against internal photoemission, the conduction edges of insulators other than silica lay 0.5 eV too low on silicon, on average, and 0.5 eV too high on germanium. Barriers for holes were 0.7 eV too high on average, and Al₂O₃'s and HfO₂'s on silicon 0.9 to 2.3 eV too high. Nine of the alloy channels weren't compared, SiGe among them. The channel's gap, which the barrier for electrons subtracts, is unchecked, as are the density, the permittivity and the bonds.", "properties": {}}, "caveats": ["The potential feels no long-range field, and it sets where the ions near the interface end up, and so the interface's dipole. Melting eight pairs again in r²SCAN moved their mean barriers by up to 0.7 eV, and the standard errors leave that out.", "A stack has a gap if r²SCAN gives it over 0.3 eV at its one k-point. The others are averaged in, and the mean is unsound if they are the majority.", "By our own rule, a cell is partly crystallised if its cations' strongest Bragg peak is over half a perfect crystal's. Glassy ones have 0.15 to 0.4 of it, and some lie between.", "The hybrid's gaps of these glasses can miss those of real films by about 2 eV either way. Silica's is 9.9 eV against a measured 8.9 (Afanas'ev and Stesmans, 2000)."], "this_stack": {"electron_barrier_ev": 1.112, "hole_barrier_ev": 1.976, "r2scan_gap_at_one_k_point_ev": 0.364}, "mean_of_all_stacks": {"electron_barrier_ev": 1.662, "hole_barrier_ev": 1.426, "percent_with_a_gap": 50.0}, "partly_crystallised": false, "strongest_bragg_peak_of_the_cations": 0.218, "mean_atom_of_the_channel_faces": {"bonds_to_insulator_anions": 1.938, "bonds_to_insulator_cations": 0.062, "bonds_along_the_face": 0.0, "share_with_under_four_bonds": 0.062}, "largest_force_left_ev_angstrom": 0.085, "quench_ps": 13.8, "structure_from_learned_potential": {"lattice_angstrom": [[11.106, 0.0, 0.0], [0.0, 11.106, 0.0], [0.0, 0.0, 31.455]], "sites_fractional": [["Si", 0.0051, 0.9814, 0.4471], ["Ge", 0.2652, 0.2881, 0.4424], ["Si", 0.969, 0.4808, 0.4404], ["Ge", 0.271, 0.7723, 0.4469], ["Si", 0.4725, 0.9711, 0.4488], ["Ge", 0.7584, 0.2943, 0.4338], ["Si", 0.4877, 0.4813, 0.4413], ["Ge", 0.7731, 0.7801, 0.4405], ["Si", 0.1172, 0.3823, 0.3962], ["Ge", 0.3732, 0.1207, 0.4025], ["Si", 0.1337, 0.8815, 0.3983], ["Ge", 0.3713, 0.6213, 0.4007], ["Si", 0.614, 0.3874, 0.3904], ["Ge", 0.8828, 0.1251, 0.4035], ["Si", 0.6196, 0.8882, 0.4], ["Ge", 0.8807, 0.6318, 0.3958], ["Si", 0.0032, 0.2463, 0.3547], ["Ge", 0.2497, 0.0068, 0.3532], ["Si", 0.0106, 0.7541, 0.3538], ["Ge", 0.2448, 0.5045, 0.353], ["Si", 0.4982, 0.2435, 0.354], ["Ge", 0.7497, 0.007, 0.3553], ["Si", 0.5034, 0.7486, 0.3565], ["Ge", 0.75, 0.5088, 0.3512], ["Si", 0.1223, 0.125, 0.3089], ["Ge", 0.3778, 0.375, 0.3089], ["Si", 0.1223, 0.625, 0.3089], ["Ge", 0.3778, 0.875, 0.3089], ["Si", 0.6223, 0.125, 0.3089], ["Ge", 0.8778, 0.375, 0.3089], ["Si", 0.6223, 0.625, 0.3089], ["Ge", 0.8778, 0.875, 0.3089], ["Si", 0.0027, 0.0, 0.2648], ["Ge", 0.2472, 0.25, 0.2648], ["Si", 0.0027, 0.5, 0.2648], ["Ge", 0.2472, 0.75, 0.2648], ["Si", 0.5027, 0.0, 0.2648], ["Ge", 0.7472, 0.25, 0.2648], ["Si", 0.5027, 0.5, 0.2648], ["Ge", 0.7472, 0.75, 0.2648], ["Si", 0.1223, 0.375, 0.2207], ["Ge", 0.3778, 0.125, 0.2207], ["Si", 0.1223, 0.875, 0.2207], ["Ge", 0.3778, 0.625, 0.2207], ["Si", 0.6223, 0.375, 0.2207], ["Ge", 0.8778, 0.125, 0.2207], ["Si", 0.6223, 0.875, 0.2207], ["Ge", 0.8778, 0.625, 0.2207], ["Si", 0.0027, 0.25, 0.1765], ["Ge", 0.2472, 0.0, 0.1765], ["Si", 0.0027, 0.75, 0.1765], ["Ge", 0.2472, 0.5, 0.1765], ["Si", 0.5027, 0.25, 0.1765], ["Ge", 0.7472, 0.0, 0.1765], ["Si", 0.5027, 0.75, 0.1765], ["Ge", 0.7472, 0.5, 0.1765], ["Si", 0.1223, 0.125, 0.1324], ["Ge", 0.3778, 0.375, 0.1324], ["Si", 0.1223, 0.625, 0.1324], ["Ge", 0.3778, 0.875, 0.1324], ["Si", 0.6223, 0.125, 0.1324], ["Ge", 0.8778, 0.375, 0.1324], ["Si", 0.6223, 0.625, 0.1324], ["Ge", 0.8778, 0.875, 0.1324], ["Si", 0.0072, 0.9978, 0.0892], ["Ge", 0.251, 0.2475, 0.0891], ["Si", 0.0052, 0.5044, 0.0876], ["Ge", 0.2468, 0.75, 0.086], ["Si", 0.5079, 0.9951, 0.0862], ["Ge", 0.7476, 0.2461, 0.0885], ["Si", 0.5082, 0.4983, 0.0882], ["Ge", 0.7529, 0.7423, 0.0854], ["Si", 0.1257, 0.3744, 0.0464], ["Ge", 0.3828, 0.126, 0.0441], ["Si", 0.126, 0.8857, 0.0413], ["Ge", 0.3813, 0.619, 0.0448], ["Si", 0.6364, 0.3799, 0.0438], ["Ge", 0.8824, 0.1216, 0.0471], ["Si", 0.6276, 0.8662, 0.0403], ["Ge", 0.8893, 0.6233, 0.0386], ["Si", 0.9985, 0.2544, 0.0047], ["Ge", 0.2169, 0.0549, 0.9971], ["Si", 0.9971, 0.7768, 0.995], ["Ge", 0.2753, 0.4674, 0.9987], ["Si", 0.5001, 0.2645, 0.003], ["Ge", 0.7907, 0.9706, 0.9998], ["Si", 0.4849, 0.7538, 0.9984], ["Ge", 0.7818, 0.4698, 0.9932], ["O", 0.1936, 0.865, 0.7132], ["N", 0.1805, 0.2889, 0.4909], ["O", 0.2837, 0.5967, 0.7676], ["N", 0.1009, 0.1676, 0.9776], ["O", 0.5927, 0.2311, 0.7073], ["Sc", 0.4324, 0.2687, 0.9116], ["N", 0.8144, 0.0846, 0.8623], ["O", 0.5252, 0.664, 0.9602], ["O", 0.0141, 0.305, 0.8869], ["O", 0.9187, 0.8636, 0.4604], ["N", 0.6098, 0.3697, 0.7983], ["Sc", 0.5137, 0.0847, 0.6684], ["Sc", 0.162, 0.5036, 0.6305], ["N", 0.659, 0.1722, 0.5577], ["O", 0.4719, 0.9983, 0.6127], ["Sc", 0.6606, 0.014, 0.5891], ["O", 0.7677, 0.0441, 0.9491], ["Sc", 0.6195, 0.4625, 0.8581], ["Sc", 0.5049, 0.2159, 0.7628], ["Sc", 0.978, 0.2758, 0.6105], ["N", 0.0678, 0.3536, 0.7068], ["N", 0.7778, 0.6972, 0.6287], ["N", 0.8535, 0.4028, 0.4654], ["N", 0.3333, 0.0965, 0.7915], ["Sc", 0.4555, 0.8228, 0.6006], ["Sc", 0.909, 0.9688, 0.9093], ["Sc", 0.1587, 0.173, 0.9142], ["Sc", 0.2763, 0.269, 0.8096], ["N", 0.1016, 0.3008, 0.8041], ["O", 0.4029, 0.7046, 0.5543], ["O", 0.325, 0.1022, 0.6739], ["O", 0.6025, 0.8536, 0.5605], ["Sc", 0.7051, 0.2013, 0.8249], ["Sc", 0.8035, 0.2605, 0.5258], ["O", 0.3124, 0.9778, 0.8672], ["O", 0.8532, 0.2625, 0.7909], ["O", 0.0814, 0.722, 0.9582], ["Sc", 0.8803, 0.9193, 0.8127], ["O", 0.6192, 0.4737, 0.6349], ["Sc", 0.4675, 0.0126, 0.8367], ["Sc", 0.0149, 0.2252, 0.7522], ["Sc", 0.4765, 0.3798, 0.6824], ["N", 0.7963, 0.5366, 0.7178], ["O", 0.9935, 0.8851, 0.6579], ["O", 0.0663, 0.0324, 0.4898], ["O", 0.9243, 0.8344, 0.8667], ["O", 0.6386, 0.6177, 0.5562], ["O", 0.5132, 0.0594, 0.4867], ["O", 0.0165, 0.0458, 0.7958], ["Sc", 0.3054, 0.0107, 0.7315], ["O", 0.1924, 0.4193, 0.5747], ["Sc", 0.021, 0.9497, 0.5979], ["Sc", 0.9814, 0.7184, 0.5031], ["Sc", 0.9617, 0.5024, 0.6914], ["N", 0.6912, 0.0248, 0.6559], ["O", 0.9673, 0.5509, 0.893], ["Sc", 0.0195, 0.9671, 0.7218], ["N", 0.2977, 0.3997, 0.6593], ["O", 0.4856, 0.8517, 0.8001], ["Sc", 0.5056, 0.5623, 0.5901], ["O", 0.897, 0.1005, 0.7174], ["Sc", 0.7355, 0.5359, 0.5071], ["Sc", 0.2254, 0.464, 0.7233], ["Sc", 0.0415, 0.4553, 0.8365], ["O", 0.831, 0.9295, 0.5909], ["O", 0.1747, 0.7434, 0.4926], ["Sc", 0.466, 0.5019, 0.7727], ["Sc", 0.1387, 0.155, 0.5292], ["Sc", 0.1844, 0.9878, 0.8257], ["O", 0.6664, 0.2667, 0.4803], ["O", 0.7387, 0.3305, 0.8842], ["O", 0.3896, 0.3452, 0.981], ["O", 0.1761, 0.5677, 0.8481], ["O", 0.408, 0.3686, 0.4615], ["Sc", 0.2902, 0.0572, 0.6106], ["Sc", 0.7645, 0.1685, 0.6841], ["Sc", 0.7997, 0.8623, 0.6584], ["Sc", 0.1336, 0.7286, 0.7521], ["N", 0.9651, 0.8186, 0.7567], ["O", 0.6933, 0.6215, 0.873], ["Sc", 0.773, 0.7655, 0.5655], ["N", 0.2544, 0.5164, 0.9451], ["O", 0.0236, 0.8055, 0.5558], ["Sc", 0.4132, 0.5807, 0.9213], ["Sc", 0.2119, 0.7608, 0.5572], ["O", 0.5228, 0.5326, 0.7149], ["Sc", 0.7853, 0.4295, 0.7721], ["O", 0.7015, 0.7883, 0.7117], ["O", 0.2811, 0.05, 0.944], ["O", 0.2025, 0.6609, 0.6096], ["N", 0.1121, 0.1443, 0.6199], ["N", 0.9018, 0.8762, 0.9724], ["Sc", 0.6524, 0.6239, 0.6782], ["Sc", 0.9704, 0.1779, 0.8416], ["Sc", 0.8588, 0.6625, 0.8561], ["O", 0.5467, 0.1657, 0.8723], ["Sc", 0.0827, 0.4077, 0.5235], ["O", 0.3186, 0.1658, 0.5587], ["Sc", 0.8142, 0.5318, 0.6016], ["O", 0.2859, 0.2526, 0.8768], ["O", 0.4791, 0.6024, 0.8307], ["Sc", 0.1514, 0.7756, 0.657], ["N", 0.2181, 0.895, 0.6017], ["N", 0.9829, 0.2598, 0.5467], ["N", 0.7467, 0.7272, 0.4939], ["O", 0.483, 0.9875, 0.7214], ["O", 0.3132, 0.7195, 0.8946], ["O", 0.751, 0.4055, 0.557], ["Sc", 0.5415, 0.7374, 0.5099], ["Sc", 0.6089, 0.9003, 0.7584], ["Sc", 0.6366, 0.31, 0.601], ["O", 0.3965, 0.8567, 0.9806], ["O", 0.6113, 0.0784, 0.7907], ["O", 0.5282, 0.8883, 0.884], ["O", 0.5046, 0.6925, 0.6369], ["N", 0.892, 0.5495, 0.8053], ["N", 0.117, 0.6139, 0.6943], ["O", 0.8069, 0.2697, 0.6338], ["Sc", 0.1431, 0.6225, 0.9122], ["O", 0.0384, 0.5477, 0.4806], ["Sc", 0.886, 0.4, 0.9166], ["O", 0.4873, 0.2508, 0.633], ["Sc", 0.823, 0.701, 0.7561], ["N", 0.7341, 0.8035, 0.8032], ["Sc", 0.5898, 0.7589, 0.844], ["Sc", 0.1848, 0.2228, 0.6765], ["Sc", 0.3424, 0.3194, 0.5925], ["Sc", 0.6905, 0.1632, 0.9136], ["O", 0.5599, 0.2102, 0.959], ["O", 0.5608, 0.5579, 0.4776], ["Sc", 0.3728, 0.8877, 0.9178], ["O", 0.203, 0.8193, 0.8043], ["N", 0.3715, 0.3494, 0.7527], ["O", 0.484, 0.3875, 0.5633], ["O", 0.488, 0.4293, 0.8978], ["Sc", 0.524, 0.2139, 0.5154], ["O", 0.1413, 0.1088, 0.7251], ["N", 0.4108, 0.8417, 0.4692], ["O", 0.8814, 0.6062, 0.5471], ["N", 0.8987, 0.3449, 0.9783], ["O", 0.9742, 0.466, 0.6263], ["Sc", 0.3036, 0.6809, 0.8271], ["O", 0.0655, 0.054, 0.8806]]}, "structure_after_r2scan": {"lattice_angstrom": [[11.106, 0.0, 0.0], [0.0, 11.106, 0.0], [0.0, 0.0, 31.455]], "sites_fractional": [["Si", 0.0013, 0.9711, 0.4456], ["Ge", 0.2594, 0.2782, 0.4433], ["Si", 0.9706, 0.4751, 0.4407], ["Ge", 0.2692, 0.7649, 0.4463], ["Si", 0.4693, 0.9638, 0.4477], ["Ge", 0.7596, 0.2866, 0.4322], ["Si", 0.4849, 0.4691, 0.44], ["Ge", 0.7698, 0.7729, 0.4399], ["Si", 0.1182, 0.3771, 0.3966], ["Ge", 0.3687, 0.1148, 0.4025], ["Si", 0.1331, 0.8751, 0.3978], ["Ge", 0.3695, 0.6146, 0.4007], ["Si", 0.615, 0.3795, 0.3895], ["Ge", 0.8821, 0.1186, 0.403], ["Si", 0.6197, 0.884, 0.3999], ["Ge", 0.8811, 0.6277, 0.3962], ["Si", 0.0021, 0.2441, 0.3545], ["Ge", 0.2467, 0.0029, 0.3524], ["Si", 0.0083, 0.7515, 0.3532], ["Ge", 0.2429, 0.5006, 0.3524], ["Si", 0.4946, 0.2399, 0.3534], ["Ge", 0.7478, 0.0032, 0.3545], ["Si", 0.5014, 0.746, 0.3563], ["Ge", 0.7488, 0.5058, 0.351], ["Si", 0.1223, 0.125, 0.3089], ["Ge", 0.3778, 0.375, 0.3089], ["Si", 0.1223, 0.625, 0.3089], ["Ge", 0.3778, 0.875, 0.3089], ["Si", 0.6223, 0.125, 0.3089], ["Ge", 0.8778, 0.375, 0.3089], ["Si", 0.6223, 0.625, 0.3089], ["Ge", 0.8778, 0.875, 0.3089], ["Si", 0.0027, 0.0, 0.2648], ["Ge", 0.2472, 0.25, 0.2648], ["Si", 0.0027, 0.5, 0.2648], ["Ge", 0.2472, 0.75, 0.2648], ["Si", 0.5027, 0.0, 0.2648], ["Ge", 0.7472, 0.25, 0.2648], ["Si", 0.5027, 0.5, 0.2648], ["Ge", 0.7472, 0.75, 0.2648], ["Si", 0.1223, 0.375, 0.2207], ["Ge", 0.3778, 0.125, 0.2207], ["Si", 0.1223, 0.875, 0.2207], ["Ge", 0.3778, 0.625, 0.2207], ["Si", 0.6223, 0.375, 0.2207], ["Ge", 0.8778, 0.125, 0.2207], ["Si", 0.6223, 0.875, 0.2207], ["Ge", 0.8778, 0.625, 0.2207], ["Si", 0.0027, 0.25, 0.1765], ["Ge", 0.2472, 0.0, 0.1765], ["Si", 0.0027, 0.75, 0.1765], ["Ge", 0.2472, 0.5, 0.1765], ["Si", 0.5027, 0.25, 0.1765], ["Ge", 0.7472, 0.0, 0.1765], ["Si", 0.5027, 0.75, 0.1765], ["Ge", 0.7472, 0.5, 0.1765], ["Si", 0.1223, 0.125, 0.1324], ["Ge", 0.3778, 0.375, 0.1324], ["Si", 0.1223, 0.625, 0.1324], ["Ge", 0.3778, 0.875, 0.1324], ["Si", 0.6223, 0.125, 0.1324], ["Ge", 0.8778, 0.375, 0.1324], ["Si", 0.6223, 0.625, 0.1324], ["Ge", 0.8778, 0.875, 0.1324], ["Si", 0.0077, 0.9982, 0.0882], ["Ge", 0.2513, 0.2459, 0.0905], ["Si", 0.0044, 0.5015, 0.0889], ["Ge", 0.244, 0.7548, 0.0864], ["Si", 0.5059, 0.996, 0.0849], ["Ge", 0.7499, 0.2435, 0.0892], ["Si", 0.5028, 0.5023, 0.088], ["Ge", 0.7502, 0.7444, 0.0855], ["Si", 0.1159, 0.3639, 0.0494], ["Ge", 0.3838, 0.1343, 0.0429], ["Si", 0.1316, 0.8919, 0.0387], ["Ge", 0.3686, 0.6199, 0.0442], ["Si", 0.629, 0.3751, 0.0454], ["Ge", 0.8765, 0.116, 0.046], ["Si", 0.6216, 0.8618, 0.0383], ["Ge", 0.901, 0.6365, 0.0395], ["Si", 0.9915, 0.2501, 0.0049], ["Ge", 0.2215, 0.0734, 0.9935], ["Si", 0.0102, 0.7825, 0.9914], ["Ge", 0.252, 0.4647, 0.0032], ["Si", 0.4948, 0.274, 0.0005], ["Ge", 0.7872, 0.9609, 0.9999], ["Si", 0.4706, 0.7539, 0.9974], ["Ge", 0.8055, 0.4552, 0.0122], ["O", 0.1862, 0.8243, 0.7124], ["N", 0.1746, 0.2777, 0.4919], ["O", 0.2712, 0.5478, 0.7682], ["N", 0.0899, 0.1683, 0.9754], ["O", 0.5857, 0.1971, 0.7063], ["Sc", 0.4093, 0.2179, 0.9068], ["N", 0.8048, 0.0603, 0.8626], ["O", 0.4937, 0.6678, 0.9555], ["O", 0.0021, 0.2899, 0.8795], ["O", 0.9139, 0.855, 0.4602], ["N", 0.6015, 0.3351, 0.7989], ["Sc", 0.5015, 0.0588, 0.6662], ["Sc", 0.1437, 0.4628, 0.6339], ["N", 0.651, 0.1539, 0.5552], ["O", 0.4643, 0.9742, 0.6105], ["Sc", 0.6468, 0.9934, 0.5869], ["O", 0.7622, 0.0348, 0.9494], ["Sc", 0.5962, 0.4328, 0.8576], ["Sc", 0.4955, 0.1579, 0.759], ["Sc", 0.9629, 0.2472, 0.6106], ["N", 0.0282, 0.2967, 0.6956], ["N", 0.7644, 0.6778, 0.6273], ["N", 0.8522, 0.397, 0.4633], ["N", 0.3142, 0.0481, 0.7938], ["Sc", 0.444, 0.7944, 0.6013], ["Sc", 0.9011, 0.9477, 0.9087], ["Sc", 0.1401, 0.1789, 0.9114], ["Sc", 0.2611, 0.2277, 0.8033], ["N", 0.1053, 0.3098, 0.7848], ["O", 0.3974, 0.6752, 0.5533], ["O", 0.3107, 0.064, 0.6715], ["O", 0.5912, 0.8334, 0.5588], ["Sc", 0.6906, 0.174, 0.8248], ["Sc", 0.7952, 0.2398, 0.524], ["O", 0.3087, 0.9271, 0.8726], ["O", 0.8474, 0.2332, 0.7915], ["O", 0.0863, 0.7251, 0.953], ["Sc", 0.876, 0.8883, 0.8104], ["O", 0.6305, 0.4568, 0.6288], ["Sc", 0.4586, 0.9692, 0.8373], ["Sc", 0.9977, 0.1872, 0.7487], ["Sc", 0.4482, 0.3362, 0.6854], ["N", 0.7801, 0.5048, 0.7177], ["O", 0.9852, 0.8469, 0.6573], ["O", 0.0642, 0.0202, 0.4881], ["O", 0.9188, 0.8113, 0.8653], ["O", 0.6362, 0.5994, 0.5542], ["O", 0.5013, 0.0539, 0.486], ["O", 0.0148, 0.0209, 0.7986], ["Sc", 0.2898, 0.9734, 0.7311], ["O", 0.1726, 0.3727, 0.5789], ["Sc", 0.9995, 0.9261, 0.5983], ["Sc", 0.982, 0.709, 0.5025], ["Sc", 0.9394, 0.4622, 0.6888], ["N", 0.6757, 0.9933, 0.6552], ["O", 0.9481, 0.5321, 0.8947], ["Sc", 0.0109, 0.9252, 0.7184], ["N", 0.2739, 0.3479, 0.6613], ["O", 0.4801, 0.8179, 0.7967], ["Sc", 0.5035, 0.5368, 0.5865], ["O", 0.8789, 0.0504, 0.7187], ["Sc", 0.7338, 0.5229, 0.5043], ["Sc", 0.1938, 0.4087, 0.7307], ["Sc", 0.0288, 0.4288, 0.8298], ["O", 0.8195, 0.9106, 0.5899], ["O", 0.1738, 0.7327, 0.492], ["Sc", 0.4548, 0.4588, 0.7703], ["Sc", 0.1292, 0.1386, 0.5301], ["Sc", 0.1803, 0.9465, 0.8299], ["O", 0.6632, 0.2569, 0.4778], ["O", 0.7251, 0.3071, 0.8857], ["O", 0.3993, 0.3794, 0.9849], ["O", 0.1502, 0.5462, 0.847], ["O", 0.4054, 0.3568, 0.4605], ["Sc", 0.2805, 0.0167, 0.6092], ["Sc", 0.7541, 0.1333, 0.6836], ["Sc", 0.7851, 0.8337, 0.6588], ["Sc", 0.1271, 0.6904, 0.7519], ["N", 0.9602, 0.785, 0.7572], ["O", 0.6835, 0.5866, 0.8715], ["Sc", 0.7597, 0.7482, 0.5637], ["N", 0.2174, 0.4836, 0.9478], ["O", 0.0292, 0.7964, 0.555], ["Sc", 0.394, 0.5253, 0.9315], ["Sc", 0.2102, 0.7252, 0.5581], ["O", 0.5081, 0.491, 0.712], ["Sc", 0.7711, 0.3982, 0.7721], ["O", 0.6902, 0.7576, 0.7113], ["O", 0.293, 0.1083, 0.9417], ["O", 0.1649, 0.6178, 0.6063], ["N", 0.0912, 0.0949, 0.6156], ["N", 0.8979, 0.867, 0.9721], ["Sc", 0.6375, 0.5907, 0.6762], ["Sc", 0.9532, 0.1434, 0.8412], ["Sc", 0.8467, 0.6383, 0.8548], ["O", 0.5342, 0.1261, 0.8719], ["Sc", 0.0701, 0.3893, 0.5254], ["O", 0.302, 0.1368, 0.5606], ["Sc", 0.8017, 0.5152, 0.5979], ["O", 0.2662, 0.2331, 0.8676], ["O", 0.4749, 0.5644, 0.8246], ["Sc", 0.1436, 0.7368, 0.6546], ["N", 0.2452, 0.8397, 0.6072], ["N", 0.9715, 0.2396, 0.5461], ["N", 0.7346, 0.718, 0.4923], ["O", 0.4732, 0.9818, 0.725], ["O", 0.3124, 0.6602, 0.8938], ["O", 0.7442, 0.3874, 0.5538], ["Sc", 0.5347, 0.7219, 0.5078], ["Sc", 0.6029, 0.8717, 0.7569], ["Sc", 0.6322, 0.288, 0.6003], ["O", 0.3887, 0.862, 0.9779], ["O", 0.606, 0.0418, 0.7923], ["O", 0.5311, 0.8449, 0.8799], ["O", 0.4904, 0.6569, 0.6362], ["N", 0.8777, 0.5222, 0.8041], ["N", 0.1002, 0.5667, 0.6963], ["O", 0.7925, 0.2306, 0.632], ["Sc", 0.1268, 0.5983, 0.9109], ["O", 0.0377, 0.5352, 0.4826], ["Sc", 0.8774, 0.3786, 0.9132], ["O", 0.4815, 0.2258, 0.6327], ["Sc", 0.8155, 0.6676, 0.7548], ["N", 0.7296, 0.7713, 0.802], ["Sc", 0.5825, 0.7173, 0.839], ["Sc", 0.164, 0.1788, 0.6724], ["Sc", 0.3327, 0.2879, 0.5931], ["Sc", 0.6753, 0.1444, 0.9142], ["O", 0.5463, 0.2101, 0.9572], ["O", 0.5562, 0.5425, 0.4773], ["Sc", 0.3863, 0.8181, 0.9156], ["O", 0.2005, 0.7803, 0.8044], ["N", 0.3648, 0.2998, 0.7502], ["O", 0.4733, 0.3622, 0.5629], ["O", 0.4627, 0.3927, 0.8965], ["Sc", 0.5196, 0.2101, 0.5124], ["O", 0.1288, 0.0707, 0.7242], ["N", 0.4113, 0.8316, 0.4676], ["O", 0.8757, 0.5982, 0.5447], ["N", 0.8894, 0.3474, 0.9787], ["O", 0.9529, 0.4377, 0.6242], ["Sc", 0.294, 0.636, 0.8267], ["O", 0.0564, 0.0382, 0.8839]]}, "definitions": "The barrier for holes is the channel's valence edge less the insulator's, and that for electrons is the insulator's conduction edge less the channel's. By our own rule, the glass's valence edge passes over one filled level for every 20 anions, which in oxides usually puts it 0.2 to 0.7 eV under the highest, and with nitrogen can put it further. Its conduction edge passes over up to as many empty levels that are spread over fewer than ten atoms.", "run_times": ["r²SCAN and HSE06 on the channel's crystal in our DFT code (8 atoms): 40 s on 16 vCPUs (AMD EPYC).", "melt, quench and vibrations of the glass with PET-MAD, 6 runs (106 atoms): 2,208 to 2,354 s each on 4 vCPUs (AMD EPYC).", "r²SCAN relaxation of the glass in our DFT code, 6 runs (106 atoms): 88 to 335 s each on 16 vCPUs (AMD EPYC, Intel Xeon).", "levels of the glass in our DFT code, once with HSE06 and twice with dielectric-dependent PBE0, 6 runs (106 atoms): 229 to 548 s each on 16 vCPUs (AMD EPYC, Intel Xeon).", "melt and quench of the insulator on the channel with PET-MAD, 10 runs (231 atoms): 506 to 1,883 s each on 16 vCPUs (AMD EPYC, Intel Xeon).", "r²SCAN relaxation of the stack in our DFT code, 10 runs (231 atoms): 159 to 809 s each on 16 vCPUs (AMD EPYC, Intel Xeon)."]}